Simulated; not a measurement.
{"formula": "ZnCrIrO6", "space_group": "P4_2nm", "property": "relaxed structure and formation energy", "method": {"name": "r²SCAN", "program": "Our DFT code, and our DFT code for spin–orbit coupling, in r²SCAN's locally collinear form", "known_error": "On oxides and halides in our tests, it missed measured formation enthalpies by 0.07 eV per atom and volumes by 1% on average. Its competing phases and elements may have used one too. Put on one zero, their energies agreed within 0.13 meV per atom in nine of ten, but about one magnetic run in fifty ended in another state."}, "notes": ["A learned potential took the relaxation's first steps, and DFT finished it. No distortion of lower symmetry was looked for, except any that an order of spins or orbitals brings, so the crystal may be unstable against one.", "The hull is built from a list of measured and predicted phases of these elements, in the same method. Most of those were relaxed by a learned potential and then loosely by DFT, which in a few left the potential's cell as it was.", "In our tests the cohesive energies of 22 transition metals missed by 0.4 eV per atom on average, and a compound carries its elements' errors in proportion.", "A label such as O1 counts that element's sites, in the structure's order.", "Our list of phases has no other structure of this formula, so none was compared.", "Without a U, r²SCAN can turn an insulating oxide or halide with moments into a metal.", "The magnetic orders were compared without spin–orbit coupling, which is strong on Ir, and can change which is lowest.", "r²SCAN can give a metal moments that are too large, or that the real one lacks, and can choose the wrong order."], "caution": "Some of these results are doubtful; see the notes after them.", "structure": {"cell": {"a": 4.518, "c": 8.999}, "sites": [["Zn", "2a", 0, 0, 0], ["Cr", "2a", 0, 0, 0.3303], ["Ir", "2a", 0, 0, 0.6675], ["O", "4c", 0.1858, 0.1858, 0.4971], ["O", "4c", 0.2072, 0.2072, 0.822], ["O", "4c", 0.2025, 0.2025, 0.1739]], "relaxed_in": "r²SCAN", "before_relaxation": {"source": "a calculated one from the Alexandria database", "space_group": "P4_2nm", "cell": {"a": 4.597, "c": 9.252}, "sites": [["Zn", "2a", 0, 0, 0], ["Cr", "2a", 0, 0, 0.3316], ["Ir", "2a", 0, 0, 0.6658], ["O", "4c", 0.1882, 0.1882, 0.5019], ["O", "4c", 0.1999, 0.1999, 0.8227], ["O", "4c", 0.2087, 0.2087, 0.1715]]}}, "values": {"formation_energy_eV_per_atom": -1.364, "energy_above_hull_meV_per_atom": 135, "cohesive_energy_eV_per_atom": 4.6, "band_gap_eV": 0.0, "states_at_fermi_level_per_eV_per_atom": 0.12, "unenhanced_sommerfeld_coefficient_mJ_per_K2_per_mol_of_atoms": 0.29, "density_g_per_cm3": 7.33, "volume_Å3_per_atom": 10.21, "magnetic_order": "antiferromagnetic", "kind_of_order_is_decided_in_this_method": true, "net_moment_μB_per_formula_unit": 0.0, "formation_energy_with_spin_orbit_eV_per_atom": -1.375, "band_gap_with_spin_orbit_eV": 0.0, "states_at_fermi_level_with_spin_orbit_per_eV_per_atom": null, "dimensions_of_bonding": 3, "is_polar": true, "nearest_neighbours_Å": {"Cr–O": 1.87, "Ir–O": 1.9, "Zn–O": 2.01}, "neighbours": {"Zn": "6 O (2 at 2.01, 2 at 2.03 and 2 at 2.08 Å) [ZnO₆ octahedron, angles 79 to 101°]", "Cr": "6 O (2 at 1.87 and 4 at 1.91 Å) [CrO₆ octahedron, angles 77 to 99°]", "Ir": "6 O (2 at 1.90, 2 at 1.92 and 2 at 1.94 Å) [IrO₆ octahedron, angles 75 to 99°]", "O1": "1 Cr at 1.91 Å, 1 Ir at 1.94 Å and 1 Zn at 2.01 Å", "O2": "1 Cr at 1.87 Å, 1 Ir at 1.92 Å and 1 Zn at 2.08 Å", "O3": "1 Ir at 1.90 Å, 1 Cr at 1.91 Å and 1 Zn at 2.03 Å"}, "shortest_distances_of_other_pairs_Å": {"Zn–Cr": 2.97, "Zn–Ir": 2.99, "Cr–Ir": 3.04}, "lowest_mixture_of_other_formulas": [{"formula": "ZnCrO4", "space_group": "Cmcm", "share_of_atoms": 0.667, "formation_energy_eV_per_atom": -1.774, "structure_is_from": "the Materials Project"}, {"formula": "IrO2", "space_group": "P4_2/mnm", "share_of_atoms": 0.333, "formation_energy_eV_per_atom": -0.949, "structure_is_from": "the Materials Project"}], "energy_above_that_mixture_meV_per_atom": 135}, "notes_on_the_results": {"notes": ["The values with spin–orbit coupling rest on a further run, with no atom moved and the spins started along c. All the others leave it out. In our tests on six compounds, our DFT code and VASP differed by 0.01 eV per atom on average in the coupling's effect on the formation energy. The states vary steeply with energy near the Fermi level, so their average can be far from the density at that level itself.", "The states at the Fermi level are averaged over about 0.1 eV. Its bands overlap so little that this average may be what gives it most of them, so they and the Sommerfeld coefficient are only rough.", "Through its 6 O, Zn shares edges with 1 Cr and 1 Ir, and corners with 4 Cr and 4 Ir. Through its 6 O, Cr shares edges with 1 Zn and 1 Ir, and corners with 4 Zn and 4 Ir. Through its 6 O, Ir shares edges with 1 Zn and 1 Cr, and corners with 4 Zn and 4 Cr.", "The formation energy is relative to hcp Zn, antiferromagnetic bcc Cr, fcc Ir and O₂ molecules.", "Any gap is under 0.05 eV, as the valence and conduction bands touch or nearly do.", "With spin–orbit coupling it has no gap, as the valence and conduction bands overlap by at least 0.04 eV. Without it there is none, as they overlap by at least 0.02 eV. The two overlaps come from different k-points, so a change in them needn't all be the coupling's.", "With spin–orbit coupling, Ir's spin density can point many ways within each atom, and r²SCAN has no unique form for that. The run with it takes the locally collinear form, which follows the spin's direction at each point. The gap and Ir's spin can depend strongly on that choice, and on the code. The projected form, which is our DFT code's default and takes only the spin along one axis, tends to give narrower gaps, and the multicollinear form wider ones. None is known to be the most accurate. We haven't tested this form's energies or densities of states against another code."]}, "run_times": {"relaxation_and_ground_state": ["The learned potential PET-OMat, first guess at the structure, which DFT may not use (18 atoms): 10 s on 4 vCPUs (AMD EPYC).", "Our DFT code, r²SCAN single point, 4 runs (18 atoms, spin-polarised): from 82 s to 8.1 min (both of those: 144 k-points, light settings) on 4 vCPUs (AMD EPYC), summing to 20 min.", "Our DFT code, r²SCAN single point (18 atoms, 128 k-points, spin-polarised, light settings): 88 s on 16 vCPUs (AMD EPYC).", "Our DFT code, r²SCAN relaxation, 5 runs: from 13 s (18 atoms, 192 k-points, 6 steps) to 3.6 min (36 atoms, 112 k-points, spin-polarised, 7 steps) on 16 vCPUs (AMD EPYC), summing to 6.0 min.", "Our DFT code, r²SCAN single point, 7 runs (18 atoms, light settings): from 19 s (144 k-points) to 34 s (128 k-points, spin-polarised) on 4 vCPUs (AMD EPYC), summing to 3.3 min.", "Our DFT code, r²SCAN single point, 13 runs (spin-polarised): from 11 s (18 atoms, 128 k-points, light settings) to 50 s (36 atoms, 243 k-points) on 16 vCPUs (AMD EPYC), summing to 6.2 min.", "Our DFT code, r²SCAN single point with band energies, 4 runs (36 atoms, 243 k-points, spin-polarised): from 42 s (bands at 6 k-points) to 2.9 min (bands at 188 k-points) on 16 vCPUs (AMD EPYC), summing to 5.9 min.", "Our DFT code, r²SCAN single point with band energies (36 atoms, 75 k-points, bands at 10 k-points, with the density of states on a finer mesh, spin-polarised): 75 s on 16 vCPUs (Intel Xeon).", "Our DFT code, r²SCAN+SOC single point with band energies (36 atoms, 75 k-points, bands at 10 k-points, with a search for the band edges over many further k-points, with the density of states on a finer mesh): 3.7 min on 16 vCPUs (Intel Xeon).", "Together these used 8.1 vCPU-hours."]}}